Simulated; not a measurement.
{"formula": "DyVO4", "space_group": "I4_1/a", "property": "lattice thermal conductivity", "of": {"temperature_K": 600}, "method": {"name": "the phonons' Boltzmann equation with three-phonon, four-phonon and isotope scattering, and wave-like tunnelling between branches, on forces from r²SCAN", "program": "Our DFT code, phono3py 4.13 and FourPhonon 1.3, with our own scripts for the force constants", "known_error": "In our test of r²SCAN near 300 K on 44 crystals that are bonded in three dimensions, it lay typically 13% above single crystals' measured values and 50% above polycrystals', and one in ten was off by a factor of 2."}, "notes": ["The crystal is taken as perfectly ordered, and any mixing of its elements on one kind of site, as in a solid solution, would usually lower the conductivity, and greatly if their masses differ widely.", "The conductivity is a mean over directions, for the perfect lattice as it is at 0 K, whether or not that survives to this temperature.", "The force constants were fitted to the forces in 118 randomly displaced supercells, with Born charges found by perturbation theory in our DFT code with r²SCAN.", "The strongest bonds set the cubic forces' share, which says little of a loosely held atom.", "The carriers' medians are weighted by the heat that each mode carries, and that of the free path needn't be the product of the other two. These medians follow whichever modes still carry the heat, so more scattering can raise them.", "Branches are counted from the lowest at each wavevector.", "The phonons' mesh has 810 wavevectors, and a listed mode's share of the heat is that of all its equivalent wavevectors together. The modes nearest Γ also stand for the longer waves that the mesh misses, so their shares, and those of the lowest frequencies, depend on the mesh.", "Tunnelling between branches is in the conductivity, and is left out of the shares of the heat and of the medians.", "The 4f levels of Dy, which scatter phonons and hold heat in a real crystal, are left out.", "Wavevectors q are in the reciprocal axes of the conventional cell.", "Our tests of these vibrations against measurement had no crystal with a partly filled 4f shell in the core.", "The remaining notes are on the crystal's structure and ground state.", "Dy is calculated as trivalent, with its 4f electrons held in the core, so their moment and levels are left out. Its PAW file is pslibrary's, regenerated with an added f projector that was set by agreement with VASP.", "The gap in r²SCAN is usually too narrow, but the 4f levels that are left out, above all Pr's and Tb's, can really lie inside a wide gap, and make the real one narrower still."], "structure": {"origin_choice": 2, "cell": {"a": 5.02, "c": 11.179}, "sites": [["Dy", "4a", 0, 0.25, 0.125], ["V", "4b", 0, 0.25, 0.625], ["O", "16f", 0.145, 0.0039, 0.2945]], "relaxed_in": "r²SCAN", "starting_structure": "a calculated one from the Open Quantum Materials Database"}, "values": {"conductivity_W_per_m_K": 3.6, "conductivity_by_axis_W_per_m_K": {"a": 3.7, "b": 3.7, "c": 3.2}, "isotopically_pure_conductivity_W_per_m_K": 3.6, "conductivity_in_100_nm_grains_W_per_m_K": 2.9, "conductivity_by_axis_within_one_100_nm_grain_W_per_m_K": {"a": 3.0, "b": 3.0, "c": 2.6}, "frequency_below_which_heat_is_carried_in_100_nm_grains_cm-1": {"50%": 80, "90%": 341}, "percent_of_heat_by_the_lowest_three_branches_in_100_nm_grains": 65, "lattice_thermal_diffusivity_mm2_per_s": 1.1, "isochoric_heat_capacity_MJ_per_m3_K": 3.22, "heat_carriers": {"median_free_path_nm": 15, "median_speed_km_per_s": 2.9, "median_lifetime_ps": 4.1, "percent_of_heat_capacity_that_carries_half_the_heat": 0.89}, "frequency_below_which_heat_is_carried_cm-1": {"50%": 65, "90%": 292}, "percent_of_heat_by_frequency_cm-1": {"0 to 50": 36, "50 to 100": 34, "100 to 150": 10, "150 to 200": 4, "200 to 250": 4, "250 to 300": 3, "300 to 350": 2, "350 to 400": 2, "400 to 450": 1, "over 450": 5}, "percent_of_heat_by_branch": {"1": 27, "2": 25, "3": 21, "4": 2, "5": 3, "6": 2, "7 to 36": 20}, "modes_that_carry_the_most_heat": [{"branch": 3, "at": "q = (1/9, 0, 0)", "equivalent_wavevectors": 4, "frequency_cm-1": 47, "speed_km_per_s": 6.3, "lifetime_ps": 14, "percent_of_heat": 5.2}, {"branch": 2, "at": "q = (1/9, 0, 0)", "equivalent_wavevectors": 4, "frequency_cm-1": 24, "speed_km_per_s": 4.1, "lifetime_ps": 26, "percent_of_heat": 4.2}, {"branch": 1, "at": "q = (1/9, 0, 1/5)", "equivalent_wavevectors": 8, "frequency_cm-1": 29, "speed_km_per_s": 3.0, "lifetime_ps": 22, "percent_of_heat": 3.1}, {"branch": 3, "at": "q = (1/9, 0, 1/5)", "equivalent_wavevectors": 8, "frequency_cm-1": 57, "speed_km_per_s": 5.8, "lifetime_ps": 6.0, "percent_of_heat": 3.1}, {"branch": 3, "at": "q = (0, 0, 1/5)", "equivalent_wavevectors": 2, "frequency_cm-1": 35, "speed_km_per_s": 5.8, "lifetime_ps": 24, "percent_of_heat": 2.9}, {"branch": 1, "at": "q = (1/9, 1/9, 0)", "equivalent_wavevectors": 4, "frequency_cm-1": 32, "speed_km_per_s": 3.8, "lifetime_ps": 25, "percent_of_heat": 2.8}, {"branch": 2, "at": "q = (1/9, 0, 1/5)", "equivalent_wavevectors": 8, "frequency_cm-1": 32, "speed_km_per_s": 3.5, "lifetime_ps": 15, "percent_of_heat": 2.8}, {"branch": 1, "at": "q = (1/9, 1/9, 1/5)", "equivalent_wavevectors": 8, "frequency_cm-1": 34, "speed_km_per_s": 2.9, "lifetime_ps": 16, "percent_of_heat": 1.9}], "heat_capacity_weighted_anharmonic_linewidth_percent_of_frequency": 3.6, "cubic_forces_at_classical_thermal_displacements_percent_of_harmonic": 20, "four_phonon_percent_of_heat_carrying_phonons_scattering": 6, "tunnelling_percent_of_conductivity": 15}, "ground_state": {"method": "r²SCAN", "program": "our DFT code", "energy_above_hull_meV_per_atom": 22, "magnetic_order_without_4f_moments": "none"}, "notes_on_the_results": {"notes": ["The conductivity would be 6% higher without four-phonon scattering, and unchanged in the relaxation-time approximation.", "Our own correction for the longest sound waves, which phono3py's mesh samples poorly, gives 11% of the conductivity.", "The grains' walls are taken to scatter every phonon. The conductivity in grains includes 0.53 W/(m K) of tunnelling, which was calculated again with the walls' scattering added to the modes' widths. The values by axis within one grain include tunnelling.", "Tunnelling isn't calculated again for the mean values without four-phonon scattering and with one isotope of each element, but is held at 0.53 W/(m K).", "By the fitted force constants, the lowest optical mode at Γ is 117 cm⁻¹, moving the atoms mostly perpendicular to c, with 95% of its kinetic energy on Dy; and the lowest mode of the waves that double the cell, at the zone-boundary point q = (0, 0, 1), is 76 cm⁻¹, moving the atoms mostly perpendicular to c, with 73% of its kinetic energy on Dy, 14% on O and 14% on V. A mode can be low because its atoms are heavy, so these shares needn't show which atom is held most loosely.", "A separate calculation of its harmonic spectrum, by frozen waves, found no imaginary mode at its own wavevectors.", "The remaining notes are on the crystal's structure and ground state.", "The crystal lies 22 meV per atom above another structure of this formula, a measured one (COD 1526060) in space group I4_1/amd."]}, "run_times": {"this_property": ["Drawing of randomly displaced supercells: 2 s on 4 vCPUs (Intel Xeon).", "Our DFT code, r²SCAN single point, 24 runs (60 atoms): from 7 s to 25 s (both of those: 2×2×2 k-mesh) on 16 vCPUs (Intel Xeon), summing to 5.2 min.", "Our DFT code, r²SCAN single point, 98 runs: from 9 s (48 atoms, 6 k-points) to 41 s (60 atoms, 6 k-points) on 4 vCPUs, summing to 37 min.", "Our DFT code, r²SCAN DFPT permittivity and Born charges with their ground state (12 atoms, 75 k-points): 37 s on 16 vCPUs (Intel Xeon).", "phono3py and FourPhonon, phonon Boltzmann transport with three-phonon scattering and randomly sampled four-phonon processes, after a fit of force constants to given forces (12 atoms, 810 three-phonon q-points): 3.8 min on 16 vCPUs (Intel Xeon).", "Together these used 5.0 vCPU-hours."]}}